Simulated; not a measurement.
{"formula": "Ba3AgAu3", "space_group": "Imm2", "property": "Bader charges", "method": {"name": "r²SCAN, with Bader's analysis of the density", "program": "our DFT code", "known_error": "In our tests on over 100 crystals, our DFT code's and VASP's mean charges of an element differed by 0.01 e in the median, and by about 0.3 e at most, in perchlorates, where our DFT code's match a calculation with all the electrons."}, "notes": ["Sites are numbered by element in the order of the structure's list, and are given only where an element's atoms differ by 0.05 e or more.", "A Bader charge is not an oxidation state: in a salt it's usually smaller, and in an alloy it also counts how the atoms share the space.", "Our own script averages the atoms' charges, and gives any maximum of the density on a bond between two like atoms of a non-metal or metalloid to those atoms.", "Electrons between the atoms, as in an electride, count as an atom's unless the density has a maximum there.", "The values leave out spin–orbit coupling."], "values": {"mean_charges_e": {"Ba": 1.26, "Ag": -0.53, "Au": -1.08}, "charges_of_unlike_sites_e": {"Ba1": 1.23, "Ba2": 1.21, "Ba3": 1.34, "Au1": -1.12, "Au2": -1.22, "Au3": -0.91}, "mean_basin_volumes_Å3": {"Ba": 29.7, "Ag": 28.5, "Au": 35.8}}, "structure": {"cell": {"a": 4.485, "b": 4.707, "c": 21.294}, "sites": [["Ba", "2a", 0, 0, 0], ["Ba", "2a", 0, 0, 0.3652], ["Ba", "2b", 0, 0.5, 0.1782], ["Ag", "2b", 0, 0.5, 0.7471], ["Au", "2a", 0, 0, 0.5337], ["Au", "2a", 0, 0, 0.8264], ["Au", "2b", 0, 0.5, 0.6171]], "relaxed_in": "r²SCAN", "starting_structure": "a calculated one from the Alexandria database"}, "ground_state": {"method": "r²SCAN", "program": "our DFT code", "energy_above_hull_meV_per_atom": 19, "magnetic_order": "none"}, "run_times": {"this_property": ["Our DFT code, r²SCAN single point with Bader charges (7 atoms, 432 k-points): 51 s on 4 vCPUs (AMD EPYC)."]}}